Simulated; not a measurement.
{"material": "amorphous SiO₂/largely crystalline HfO₂ with an oxide layer of 75% Li and 25% Y", "family": "dipole layers between amorphous silica and largely crystalline hafnia", "design": {"dopant": "Y", "codopant": "Li", "share": 75}, "added_cations_1e14_per_cm2": {"Li": 5.44, "Y": 1.81}, "method": "Learned potentials made this structure. NEP89 quenched the two films, and PET-MAD relaxed them, and then, with every mass set to 25 u, melted the middle of the stack at 5000 K, held it at 3200 K for 4.5 ps, cooled it to 1400 K in 9 ps and then to 100 K, and relaxed it. r²SCAN at 500 eV (PAW, Γ point, dipole correction) then relaxed it for up to 12 steps, towards 0.12 eV/Å. Atoms tagged 0 stayed where the potentials put them, and those tagged 2 moved as one body. The undoped stacks' and crystalline oxides' values were calculated beforehand in the DFT code, with the same PAW files. A threshold shift is the vacuum step of a blank, which is the same stack with a layer of HfO₂, less this stack's.", "check_against_measurements": "This method missed its check: for six elements, differences between mean shifts were 0.32 V off, where 0.25 was allowed and predicting no change gives 0.44. That supports a large change's direction, and not its size. The other quantities are unchecked. No measured shift was compared for Li. Measured with Y alone, in other stacks: −0.14 V for 0.1 nm of its oxide, and −0.22 V for 0.7 nm (Zheng et al., IEEE Transactions on Electron Devices, 2022).", "limits": "There is no silicon channel, gate metal or fixed charge, and the layer was put at the interface by hand. The potentials have no explicit long-range electrostatics. PET-MAD's energies favour large dipoles more than r²SCAN's do, so it probably exaggerates differences between layers. The slab's free faces can set its gap. The melt's height is fixed by an assumed volume for each oxide, which the added thickness mostly repeats.", "note": "This is one small glass. Its step scatters from glass to glass by 0.6 to 1.2 V, depending on the layer, so only the mean of many is a prediction. A state's shares are as the DFT code divides it among the atoms, and another division would give other shares.", "zero_of_the_shifts": "The blank only adds HfO₂ to HfO₂, which should shift nothing, yet its vacuum step lies 0.26 ± 0.05 V from that of the stack with no layer, for an unknown cause. So the zero of these shifts is unsure by about that much, and those from the blank were mostly more negative than the measured ones.", "threshold_shift_of_all_cells_V": {"mean": -0.751, "standard_error": 0.082, "cells": 127, "mean_from_the_stack_with_no_layer": -0.49}, "r2SCAN": {"vacuum_step_hafnia_less_silica_eV": 0.033, "slab_gap_eV": 4.253, "highest_filled_state_shares": {"O": 0.95, "Si": 0.01, "Hf": 0.03, "Li": 0.01, "Y": 0.0}, "lowest_empty_state_shares": {"O": 0.68, "Si": 0.25, "Hf": 0.0, "Li": 0.05, "Y": 0.02}, "threshold_shift_V": -1.621, "largest_force_left_eV_per_angstrom": 0.096, "dopants": {"Li": {"effective_coordination_number": 3.17, "oxygen_bond_angstrom": 1.996, "share_of_its_oxygens_on_Si": 0.73, "share_of_its_oxygens_on_Hf": 0.4}, "Y": {"effective_coordination_number": 4.61, "oxygen_bond_angstrom": 2.233, "share_of_its_oxygens_on_Si": 0.88, "share_of_its_oxygens_on_Hf": 0.25}}, "Si_O_Si_bridges": 40, "oxygens_on_one_Si": 15, "O_O_bonds": 0}, "structure_from_the_learned_potentials": {"cell_angstrom": [10.5, 10.5, 28.0], "elements": "O Si O O Si O O O O O O O Si Si O O Si Si O O Si O O O O O O Si Si O Si Si O Si Si Si O Si O O O Si Si O O O O O Si Si O O Si Si O O O O O O Si O O O O Si O O O O Si O O O O Hf O O Hf O O O O O O O Hf O O O O O O Hf O O O O Hf O O O Hf Hf O O Hf Hf O O O O O O O O Hf O Hf O Hf Hf O Hf O Hf O Hf O Hf Hf O Hf O O Hf O Hf Hf O O Hf O Hf Li Y Li Li O O O O O Li Y Li O Li", "tags": "11101010001001110000010010011111101100010101111100010010000101001011001012222211221111222121212211221211112221111112122212222121211121212221121111111111111111", "positions_angstrom": [[4.965, 4.519, 10.096], [2.106, 8.433, 12.021], [0.466, 2.385, 11.662], [10.174, 3.996, 5.263], [5.247, 2.918, 14.03], [6.128, 1.006, 5.741], [4.798, 1.993, 9.587], [4.032, 7.667, 8.364], [0.287, 7.834, 7.579], [8.171, 8.088, 7.928], [7.906, 10.139, 14.287], [9.475, 1.37, 5.654], [5.433, 10.312, 6.635], [3.98, 3.446, 9.366], [10.012, 8.414, 9.861], [9.131, 10.224, 11.671], [9.619, 8.668, 8.329], [2.504, 10.096, 6.897], [2.319, 4.42, 5.642], [2.261, 8.677, 6.095], [0.765, 8.012, 6.034], [6.918, 7.157, 9.942], [1.303, 0.606, 6.524], [10.314, 9.224, 5.424], [6.081, 7.971, 12.342], [5.412, 8.695, 6.318], [7.575, 3.194, 5.565], [2.603, 5.514, 12.851], [6.512, 0.481, 14.256], [6.63, 2.08, 14.366], [7.095, 7.056, 11.566], [9.129, 9.77, 15.299], [10.477, 4.171, 9.773], [4.936, 7.294, 7.06], [5.392, 4.704, 11.662], [1.108, 3.614, 10.882], [6.409, 2.52, 7.867], [6.594, 1.3, 8.928], [6.242, 6.45, 7.507], [2.577, 3.117, 10.188], [8.523, 5.543, 8.487], [9.618, 8.744, 11.467], [10.264, 0.127, 6.308], [7.581, 1.211, 10.099], [2.419, 4.794, 14.228], [8.63, 7.522, 11.873], [5.546, 3.271, 12.4], [6.8, 5.475, 11.844], [9.132, 2.937, 5.972], [0.816, 5.0, 5.895], [6.099, 10.469, 8.118], [2.437, 8.068, 10.424], [6.217, 2.586, 6.242], [9.75, 4.507, 8.361], [1.57, 5.0, 11.662], [9.269, 3.171, 7.576], [0.504, 5.069, 7.493], [4.152, 6.164, 6.184], [0.719, 6.55, 5.331], [4.471, 9.756, 10.299], [3.755, 4.588, 6.414], [4.163, 5.463, 12.349], [2.544, 9.824, 8.489], [3.454, 4.271, 7.978], [0.527, 8.537, 12.212], [7.463, 6.754, 8.5], [5.828, 0.154, 12.789], [10.308, 0.388, 15.095], [3.888, 0.28, 6.494], [4.923, 3.544, 5.916], [3.52, 8.864, 9.418], [9.679, 10.195, 7.771], [6.317, 2.263, 17.095], [2.754, 2.404, 20.717], [0.028, 2.396, 20.912], [4.158, 7.645, 21.207], [2.786, 0.647, 22.668], [8.038, 0.647, 22.668], [10.455, 4.137, 17.447], [4.652, 7.376, 15.244], [0.022, 5.892, 20.916], [8.032, 4.146, 22.683], [3.9, 0.662, 19.071], [6.668, 4.07, 18.777], [9.164, 2.517, 17.106], [2.915, 9.727, 12.543], [9.405, 4.142, 21.207], [2.782, 4.144, 22.678], [0.347, 0.641, 22.727], [1.293, 7.551, 18.8], [2.745, 5.89, 20.72], [1.073, 5.848, 16.966], [7.995, 5.89, 20.722], [7.829, 5.751, 18.589], [8.005, 2.406, 20.722], [0.028, 9.39, 20.908], [9.212, 0.685, 19.045], [3.848, 7.563, 19.035], [1.496, 2.395, 22.299], [8.035, 7.643, 22.672], [1.192, 2.546, 16.85], [5.593, 7.65, 22.737], [4.852, 7.59, 17.163], [10.47, 0.864, 17.199], [1.372, 4.123, 18.885], [9.188, 4.147, 19.095], [4.158, 4.146, 21.207], [6.747, 2.398, 22.304], [5.274, 9.395, 20.915], [8.618, 10.193, 16.823], [1.39, 0.753, 18.718], [9.092, 5.712, 17.054], [8.883, 7.701, 18.804], [3.945, 4.08, 19.047], [6.215, 9.012, 17.673], [0.343, 7.644, 22.732], [5.178, 4.041, 17.311], [5.598, 0.646, 22.73], [9.41, 7.641, 21.204], [5.591, 4.146, 22.736], [7.857, 9.593, 18.615], [4.164, 0.648, 21.203], [2.783, 7.643, 22.674], [6.742, 5.895, 22.307], [5.279, 2.399, 20.914], [7.749, 2.355, 18.557], [5.271, 5.898, 20.921], [2.314, 9.378, 18.604], [2.752, 9.394, 20.719], [2.482, 5.866, 18.598], [10.364, 7.464, 17.191], [3.643, 9.423, 17.126], [1.494, 9.391, 22.299], [0.681, 9.377, 17.278], [8.004, 9.394, 20.72], [2.57, 2.404, 18.567], [0.34, 4.142, 22.733], [9.415, 0.642, 21.202], [6.745, 9.395, 22.301], [3.871, 2.328, 17.042], [3.903, 2.037, 13.794], [1.491, 5.89, 22.303], [6.259, 6.137, 17.466], [5.138, 0.538, 17.403], [0.069, 1.057, 13.182], [4.131, 1.024, 11.696], [1.11, 7.068, 9.439], [3.867, 5.618, 15.159], [5.479, 10.369, 15.346], [9.572, 8.227, 15.449], [5.11, 4.072, 15.161], [3.769, 5.682, 17.075], [2.568, 7.194, 12.958], [9.347, 1.423, 10.842], [4.668, 8.728, 13.695], [7.246, 10.35, 11.523], [6.61, 0.654, 18.913], [2.725, 3.065, 15.075]]}, "structure_after_r2SCAN": {"cell_angstrom": [10.5, 10.5, 28.0], "elements": "O Si O O Si O O O O O O O Si Si O O Si Si O O Si O O O O O O Si Si O Si Si O Si Si Si O Si O O O Si Si O O O O O Si Si O O Si Si O O O O O O Si O O O O Si O O O O Si O O O O Hf O O Hf O O O O O O O Hf O O O O O O Hf O O O O Hf O O O Hf Hf O O Hf Hf O O O O O O O O Hf O Hf O Hf Hf O Hf O Hf O Hf O Hf Hf O Hf O O Hf O Hf Hf O O Hf O Hf Li Y Li Li O O O O O Li Y Li O Li", "tags": "11101010001001110000010010011111101100010101111100010010000101001011001012222211221111222121212211221211112221111112122212222121211121212221121111111111111111", "positions_angstrom": [[5.054, 4.438, 10.032], [2.07, 8.302, 11.993], [0.516, 2.272, 11.544], [10.174, 3.996, 5.263], [5.376, 2.713, 13.91], [6.128, 1.006, 5.741], [4.838, 1.926, 9.558], [4.032, 7.667, 8.364], [0.287, 7.834, 7.579], [8.171, 8.088, 7.928], [7.92, 9.827, 14.096], [9.475, 1.37, 5.654], [5.433, 10.312, 6.635], [4.02, 3.4, 9.334], [9.981, 8.375, 9.859], [9.273, 10.229, 11.65], [9.619, 8.668, 8.329], [2.504, 10.096, 6.897], [2.319, 4.42, 5.642], [2.261, 8.677, 6.095], [0.765, 8.012, 6.034], [6.893, 7.138, 9.928], [1.303, 0.606, 6.524], [10.314, 9.224, 5.424], [5.883, 7.788, 12.295], [5.412, 8.695, 6.318], [7.575, 3.194, 5.565], [2.635, 5.373, 12.787], [6.57, 0.236, 14.089], [6.743, 1.831, 14.206], [7.016, 7.01, 11.553], [9.156, 9.431, 15.092], [10.479, 4.132, 9.754], [4.936, 7.294, 7.06], [5.457, 4.597, 11.609], [1.136, 3.54, 10.822], [6.409, 2.52, 7.867], [6.594, 1.3, 8.928], [6.242, 6.45, 7.507], [2.616, 3.07, 10.136], [8.523, 5.543, 8.487], [9.61, 8.698, 11.465], [10.264, 0.127, 6.308], [7.641, 1.202, 10.05], [2.473, 4.584, 14.127], [8.506, 7.597, 11.884], [5.646, 3.148, 12.306], [6.848, 5.4, 11.793], [9.132, 2.937, 5.972], [0.816, 5.0, 5.895], [6.099, 10.469, 8.118], [2.387, 8.005, 10.379], [6.217, 2.586, 6.242], [9.75, 4.507, 8.361], [1.574, 4.922, 11.603], [9.269, 3.171, 7.576], [0.504, 5.069, 7.493], [4.152, 6.164, 6.184], [0.719, 6.55, 5.331], [4.463, 9.682, 10.275], [3.755, 4.588, 6.414], [4.177, 5.296, 12.258], [2.544, 9.824, 8.489], [3.454, 4.271, 7.978], [0.487, 8.326, 12.201], [7.463, 6.754, 8.5], [5.861, -0.02, 12.631], [10.334, 0.042, 14.872], [3.888, 0.28, 6.494], [4.923, 3.544, 5.916], [3.484, 8.822, 9.411], [9.679, 10.195, 7.771], [6.374, 1.95, 16.912], [2.798, 2.065, 20.498], [0.072, 2.057, 20.693], [4.202, 7.307, 20.988], [2.83, 0.308, 22.449], [8.081, 0.309, 22.45], [10.509, 3.8, 17.211], [4.703, 7.08, 15.075], [0.066, 5.554, 20.697], [8.076, 3.808, 22.464], [3.938, 0.329, 18.856], [6.741, 3.746, 18.586], [9.221, 2.177, 16.887], [2.844, 9.617, 12.502], [9.448, 3.804, 20.988], [2.826, 3.806, 22.459], [0.391, 0.302, 22.508], [1.321, 7.216, 18.578], [2.789, 5.551, 20.501], [1.129, 5.514, 16.74], [8.039, 5.551, 20.503], [7.907, 5.42, 18.376], [8.048, 2.067, 20.503], [0.072, 9.052, 20.689], [9.27, 0.344, 18.82], [3.874, 7.251, 18.823], [1.539, 2.056, 22.081], [8.078, 7.305, 22.454], [1.253, 2.212, 16.604], [5.637, 7.311, 22.518], [4.908, 7.267, 16.99], [10.529, 0.524, 16.972], [1.415, 3.782, 18.654], [9.249, 3.809, 18.868], [4.202, 3.808, 20.988], [6.79, 2.06, 22.085], [5.318, 9.056, 20.696], [8.666, 9.857, 16.613], [1.44, 0.419, 18.482], [9.142, 5.367, 16.827], [8.938, 7.365, 18.576], [3.987, 3.748, 18.847], [6.27, 8.689, 17.47], [0.387, 7.305, 22.513], [5.249, 3.744, 17.164], [5.642, 0.308, 22.511], [9.454, 7.303, 20.985], [5.634, 3.808, 22.517], [7.91, 9.257, 18.407], [4.207, 0.31, 20.984], [2.826, 7.304, 22.456], [6.786, 5.557, 22.088], [5.323, 2.06, 20.695], [7.817, 2.024, 18.348], [5.315, 5.559, 20.702], [2.361, 9.041, 18.377], [2.796, 9.055, 20.5], [2.512, 5.536, 18.386], [10.415, 7.122, 16.959], [3.693, 9.1, 16.893], [1.538, 9.052, 22.08], [0.75, 9.034, 17.033], [8.048, 9.055, 20.501], [2.615, 2.075, 18.346], [0.384, 3.803, 22.514], [9.458, 0.304, 20.983], [6.788, 9.056, 22.082], [3.928, 2.023, 16.833], [4.018, 1.848, 13.687], [1.534, 5.552, 22.085], [6.314, 5.819, 17.301], [5.197, 0.235, 17.233], [-0.012, 0.781, 13.015], [4.124, 0.887, 11.637], [1.06, 7.01, 9.418], [3.988, 5.328, 15.01], [5.534, 10.139, 15.183], [9.581, 7.884, 15.23], [5.251, 3.855, 15.032], [3.828, 5.365, 16.893], [2.583, 7.054, 12.894], [9.449, 1.404, 10.73], [4.573, 8.589, 13.701], [7.371, 10.416, 11.448], [6.672, 0.322, 18.711], [2.761, 2.778, 14.962]]}, "run_times": ["melt and quench of 2 cells with the learned potential PET-MAD, 64 runs (158 atoms): 1,985 to 5,179 s each on 4 vCPUs (AMD EPYC, Intel Xeon).", "r²SCAN relaxation, 127 runs (158 atoms): 90 to 595 s each on 16 vCPUs (AMD EPYC, Intel Xeon).", "HSE06 single point, 4 runs (158 atoms): 403 to 1,016 s each on 16 vCPUs (AMD EPYC, Intel Xeon)."]}